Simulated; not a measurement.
{"formula": "Ba3Sb4O", "space_group": "P2_1/c", "property": "band gap", "method": {"name": "HSE06, without phonons or spin–orbit coupling, but for the values that name the coupling", "program": "dft"}, "notes": ["HSE06's band edges were sought on its k-mesh, at points where the ground state's bands lie at or near their edges, and where its own levels pointed to a narrower gap. So a place that symmetry doesn't fix is usually taken from those bands, and is only rough.", "The change that spin–orbit coupling makes to the gap is from HSE06 made self-consistent with it.", "Coordinates of k are in the reciprocal axes of the conventional cell."], "structure": {"cell": {"a": 7.003, "b": 12.828, "c": 13.003, "beta": 112.5}, "sites": [["Ba", "4e", 0.1125, 0.0536, 0.2228], ["Ba", "4e", 0.2957, 0.5586, 0.0463], ["Ba", "4e", 0.3131, 0.2325, 0.981], ["Sb", "4e", 0.1523, 0.1564, 0.6864], ["Sb", "4e", 0.2036, 0.7298, 0.7642], ["Sb", "4e", 0.2208, 0.6544, 0.5627], ["Sb", "4e", 0.4325, 0.0165, 0.8422], ["O", "4e", 0.3331, 0.0872, 0.4216]], "relaxed_in": "r²SCAN+rVV10", "starting_structure": "a calculated one from the Materials Project"}, "values": {"band_gap_eV": 0.75, "gap_type": "indirect", "valence_top_at": "near k = (0, 0, 0.42)", "conduction_bottom_at": "near k = (0.13, 0, 0.12)", "least_direct_gap_eV": 0.82, "least_direct_gap_at": "near k = (0.03, 0, 0.36)", "band_gap_with_spin_orbit_eV": 0.71, "least_direct_gap_with_spin_orbit_eV": 0.78}, "ground_state": {"method": "r²SCAN+rVV10", "program": "dft", "energy_above_hull_meV_per_atom": 0, "band_gap_eV": 0.51, "band_gap_with_spin_orbit_eV": 0.48, "magnetic_order": "none"}, "notes_on_the_results": {"notes": ["At their nearest, the two edges' k-points lie 0.16 Å⁻¹ apart."], "on_the_method": {"known_error": "In our tests on 27 semiconductors to which it gave under 1 eV, HSE06 missed the measured gap by 0.2 eV on average."}}, "run_times": {"this_property": ["HSE06 single point with band energies, 2 runs (32 atoms): 62 s (4 k-points, bands at 3 k-points) and 1.8 min (6 k-points, bands at 9 k-points) on 32 vCPUs (AMD EPYC).", "HSE06+SOC single point with band energies (32 atoms, 4 k-points, bands at 3 k-points): 23 min on 32 vCPUs (Intel Xeon).", "Together these used 14 vCPU-hours."]}}